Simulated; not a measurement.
{"subject": "A step of wet etching: the Si–O bond of Si(OH)₂F–OSi(OH)₃, attacked in water by H₃PO₄, with 2 further water molecules", "context": "The cluster is a free molecule that stands for one site of SiO₂, with no lattice to hold it. The etchant is met in hot phosphoric acid. Clusters and etchants are crossed systematically, so this needn't be a workable etch, and one step's rate isn't a film's etch rate.", "cluster_smiles": "O[Si](O)(O)[O:2][Si:1](O)(O)F", "etchant_smiles": "[OH:3]P(O)(O)=O", "numbered_atoms": "1 is the centre, 2 leaves it, and 3 or an atom like it attacks. Protons on N, O, S and halogens are free to move, so the names are of the starting forms.", "total_charge": 0, "method": {"search": "A learned potential (OrbMol-v2), with a correction for the solvent that we fitted to DFT, searched at random for the complexes, intermediates and saddles, with protons passing directly or by way of the other molecules. It kept only paths on which the named etchant breaks the named bond, though a water may bind the centre too, and which leave the cluster's other bonds whole. So an attack by another of the molecules, on another bond or on a capping group may be faster. Most of that search ran on a quicker network that we taught to copy the potential, which then refined the lowest. All structures are closed shells, so no path by way of radicals, or of the solid's own electrons and holes, was searched.", "structures_and_vibrations": "B3LYP-D4 in PySCF, in a C-PCM continuum of water with SMD's radii (but at least 2 Å for metals), then converged the lowest candidates, followed each saddle downhill to both its ends by relaxations in short steps, and gave the vibrations, by differences of its forces. Its basis is def2-SVP on H to F, and def2-TZVP on heavier atoms without the main groups' f functions, with diffuse functions on N, chalcogens and halogens. Every structure, vibration and energy here is from DFT or beyond. ", "energies": "Final energies are single points by PySCF, in the def2-TZVPD basis with density fitting, in SMD's continuum of water at 25 °C, with SMD18's radii for Br and I and at least 2 Å for each metal. Elements past Kr have def2's scalar-relativistic core potentials, and there is no other relativity, no spin–orbit coupling and no counterpoise correction. The second continuum is C-PCM, with 1.2 times the van der Waals radii (1.32 Å for H, and at least 2.4 Å for metals) and no surface tensions. The values in a vacuum are on the same structures. There most ions with two or more negative charges don't bind their last electrons, which only the basis holds in. CCSD(T) is a composite estimate of its basis limit in a vacuum, with ωB97M-V's solvation energy added: Hartree–Fock in quadruple zeta, MP2's correlation extrapolated from triple and quadruple zeta (both by PySCF), and Psi4's DLPNO-CCSD(T) less its local MP2 in triple zeta, with its normal cut-offs, but for a tight one on pairs and looser ones on triples. The bases are jun-cc-pV(n+d)Z for H, B to F and Al to Cl, cc-pwCVnZ for the d block, and aug-cc-pwCVnZ less its highest diffuse shell for the heavier p block, with core potentials from Cu on. The d block's outer cores and the heavier p block's d shells are correlated, and other cores are frozen. On 14 small reactions of ours, the local approximation was 0.014 eV (0.6% of their mean size) from canonical CCSD(T) on average, and at most 0.04 eV (3%), and bound every complex a little too weakly.", "charges_and_bond_orders": "Charges, Wiberg's bond orders (both in intrinsic atomic orbitals) and frontier levels are ωB97M-V's in SMD. Atoms are numbered by their lines in that point's own structure, and angles are in degrees.", "free_energies": "A free energy adds to each method's energy the zero-point and thermal terms of a rigid rotor and harmonic oscillator, with Grimme's free-rotor entropy for soft modes, at 1 mol/L. Each state is the lowest arrangement that was found for it, with no symmetry number or entropy of conformers, so values are for one bond. Changes of conformer and of hydrogen bonds, the moves of protons away from an intermediate's centre or within the reactants' and products' complexes, and a metal's uptake of water are all taken to be fast.", "barriers_and_rates": "The barrier is the largest rise in free energy along the path, from the separate reactants, their complex, or any intermediate that is reached before that rise's top. B3LYP-D4, with estimated thermal terms, judges which minima off the path are so reached. But where such a minimum seemed deep enough to raise the barrier, and its way in lay within about 30 kJ/mol of that top, ωB97M-V at 25 °C settles it for all methods. Every method's barrier is along the path that is lowest by ωB97M-V, which needn't be its own lowest. Rates are Eyring's, with no tunnelling or recrossing. The continuum is that of pure water at 25 °C at every temperature, which is a rough stand-in for a hot or concentrated bath, and its own entropy is counted in the energy. Bringing molecules together costs a gas's entropy here, so a barrier from the separate reactants probably grows too fast with temperature, by roughly 15 kJ/mol in 100 K, and these rates give no reliable activation energy."}, "known_errors": "These calculations missed their check against measurements, in every method. On 31 measured rates of molecules in water, ωB97M-V's barriers are 13 kJ/mol (17%) off on average, which is over a hundredfold in rate. It orders 49 of 53 clearly different pairs of molecules' rates rightly, but its differences are about as far off as the measured ones are large. Against 19 etch rates of Si, Ge and their compounds, each taken as one site's barrier, it's 27 kJ/mol (30%) off, and orders only 16 of 21 clear pairs rightly, so it doesn't predict selectivities. Its 22 activation energies are 30 kJ/mol (51%) too low on average. No molecule tested an oxidation, fluoride's attack on Si, or any bond of Si or Ge but Si–O, and nothing tested HfO₂, ZrO₂, a low-k film or any III–V compound but AlN. For Si–O bonds, ωB97M-V's barriers are 13 kJ/mol (19%) too high on average for four methylsiloxanes with H₃O⁺ and OH⁻, but 30 (30%) too low against six etch rates of silica. In our own tests, three new searches in place of the one, with an earlier and less thorough way of following them up, moved 102 barriers by 4 kJ/mol (6%) on average, 13 of them by over 10, and by at most 26. Converging and vibrating the structures again in a triple-zeta basis on every atom moved 21 smaller cases' barriers by 1.2 kJ/mol (1.4%) on average, and by at most 4. The forces leave out the grid's response. Adding it, on a finer grid, moved 34 structures' free energies by 0.3 kJ/mol on average (0.4% of a typical barrier), and by at most 3.", "separate_reactants": {"about": "The zero of every level is the cluster alone at 1 mol/L, and the etchant together with its waters at 1 mol/L, each in the continuum. The etchant's waters are arranged as in a further search, for forms with fewer hydrogen bonds, whose softer vibrations lower the free energy. ", "cluster": {"centre": "Si6", "centre's_charge": 2.04, "centre's_neighbours": [{"atoms": "Si6–O5", "group": "O(Si), which leaves", "length_ang": 1.609, "bond_order": 0.73, "charge": -1.03, "hydrogen_bonds_accepted": 0}, {"atoms": "Si6–O7", "group": "OH", "length_ang": 1.621, "bond_order": 0.78, "charge": -0.91, "hydrogen_bonds_accepted": 0, "angle_from_the_leaving_atom": 114}, {"atoms": "Si6–O8", "group": "OH", "length_ang": 1.618, "bond_order": 0.78, "charge": -0.91, "hydrogen_bonds_accepted": 0, "angle_from_the_leaving_atom": 109}, {"atoms": "Si6–F9", "group": "F", "length_ang": 1.608, "bond_order": 0.63, "charge": -0.58, "hydrogen_bonds_accepted": 0, "angle_from_the_leaving_atom": 106}], "highest_filled_eV": -11.588, "lowest_empty_eV": 0.46, "imaginary_modes_counted_as_real_per_cm": ["20i"]}, "etchant_with_its_waters": {"molecules": "H₃PO₄ + 2 H₂O", "highest_filled_eV": -11.094}}, "mechanism": "associative: the centre takes a new group, and the bond breaks afterwards", "lowest_path_found": [{"point": "the reactants' complex", "molecules": "Si₂H₅O₆F + H₃PO₄ + 2 H₂O", "free_energy_at_25_C_kJ_per_mol": {"ωB97M-V": 2.9, "PBE0-D3(BJ)": -7.9, "r²SCAN-D4": -8.4, "LC-ωPBE-D3(BJ)": 2.7, "ωB97M-V in C-PCM": -3.7}, "energy_without_thermal_terms_by_ωB97M-V_kJ_per_mol": -79.5, "centre": "Si6", "centre's_charge": 2.01, "centre's_neighbours": [{"atoms": "Si6–O5", "group": "O(Si), which leaves", "length_ang": 1.622, "bond_order": 0.72, "charge": -1.02, "hydrogen_bonds_accepted": 0}, {"atoms": "Si6–O7", "group": "OH", "length_ang": 1.615, "bond_order": 0.8, "charge": -0.93, "hydrogen_bonds_accepted": 0, "angle_from_the_leaving_atom": 113}, {"atoms": "Si6–O8", "group": "OH", "length_ang": 1.626, "bond_order": 0.75, "charge": -0.9, "hydrogen_bonds_accepted": 1, "angle_from_the_leaving_atom": 110}, {"atoms": "Si6–F9", "group": "F", "length_ang": 1.602, "bond_order": 0.63, "charge": -0.58, "hydrogen_bonds_accepted": 0, "angle_from_the_leaving_atom": 107}]}, {"point": "saddle 1", "what": "Between the two ends of its descents, Si6–O14 forms.", "unstable_mode_per_cm": "112i", "that_mode_mostly_changes": ["Si6–O14"], "free_energy_at_25_C_kJ_per_mol": {"ωB97M-V": 32.8, "PBE0-D3(BJ)": 32.3, "r²SCAN-D4": 29.3, "LC-ωPBE-D3(BJ)": 35.4, "ωB97M-V in C-PCM": 27.6}, "energy_without_thermal_terms_by_ωB97M-V_kJ_per_mol": -50.3, "centre": "Si6", "centre's_charge": 1.97, "centre's_neighbours": [{"atoms": "Si6–O5", "group": "O(Si), which leaves", "length_ang": 1.63, "bond_order": 0.7, "charge": -1.02, "hydrogen_bonds_accepted": 0}, {"atoms": "Si6–O7", "group": "OH", "length_ang": 1.639, "bond_order": 0.76, "charge": -0.91, "hydrogen_bonds_accepted": 0, "angle_from_the_leaving_atom": 119}, {"atoms": "Si6–O8", "group": "OH", "length_ang": 1.661, "bond_order": 0.69, "charge": -0.87, "hydrogen_bonds_accepted": 1, "angle_from_the_leaving_atom": 116}, {"atoms": "Si6–F9", "group": "F", "length_ang": 1.648, "bond_order": 0.56, "charge": -0.62, "hydrogen_bonds_accepted": 0, "angle_from_the_leaving_atom": 98}, {"atoms": "Si6–O14", "group": "O(P)", "length_ang": 2.184, "bond_order": 0.25, "charge": -1.0, "hydrogen_bonds_accepted": 0, "angle_from_the_leaving_atom": 85}]}, {"point": "intermediate 1", "what": "an adduct", "molecules": "Si₂H₇PO₁₀F⁻ + H₃O⁺ + H₂O", "free_energy_at_25_C_kJ_per_mol": {"ωB97M-V": 30.6, "PBE0-D3(BJ)": 23.7, "r²SCAN-D4": 20.6, "LC-ωPBE-D3(BJ)": 27.6, "ωB97M-V in C-PCM": 28.4}, "energy_without_thermal_terms_by_ωB97M-V_kJ_per_mol": -61.5, "centre": "Si6", "centre's_charge": 1.94, "centre's_neighbours": [{"atoms": "Si6–O5", "group": "O(Si), which leaves", "length_ang": 1.667, "bond_order": 0.65, "charge": -1.02, "hydrogen_bonds_accepted": 0}, {"atoms": "Si6–O7", "group": "OH", "length_ang": 1.675, "bond_order": 0.69, "charge": -0.87, "hydrogen_bonds_accepted": 1, "angle_from_the_leaving_atom": 120}, {"atoms": "Si6–O8", "group": "OH", "length_ang": 1.687, "bond_order": 0.66, "charge": -0.86, "hydrogen_bonds_accepted": 1, "angle_from_the_leaving_atom": 115}, {"atoms": "Si6–F9", "group": "F", "length_ang": 1.697, "bond_order": 0.52, "charge": -0.64, "hydrogen_bonds_accepted": 0, "angle_from_the_leaving_atom": 92}, {"atoms": "Si6–O14", "group": "O(P)", "length_ang": 1.803, "bond_order": 0.47, "charge": -0.99, "hydrogen_bonds_accepted": 0, "angle_from_the_leaving_atom": 91}]}, {"point": "saddle 2", "what": "Between the two ends of its descents, Si6–O5 breaks and H27 moves from O16 to O5.", "unstable_mode_per_cm": "600i", "that_mode_mostly_changes": ["O16–H27", "O5–H27"], "free_energy_at_25_C_kJ_per_mol": {"ωB97M-V": 53.2, "PBE0-D3(BJ)": 48.4, "r²SCAN-D4": 41.9, "LC-ωPBE-D3(BJ)": 50.3, "ωB97M-V in C-PCM": 52.4}, "energy_without_thermal_terms_by_ωB97M-V_kJ_per_mol": -26.3, "centre": "Si6", "centre's_charge": 1.93, "centre's_neighbours": [{"atoms": "Si6–O5", "group": "OH(Si), which leaves", "length_ang": 1.908, "bond_order": 0.4, "charge": -0.92, "hydrogen_bonds_accepted": 0}, {"atoms": "Si6–O7", "group": "OH", "length_ang": 1.655, "bond_order": 0.72, "charge": -0.89, "hydrogen_bonds_accepted": 0, "angle_from_the_leaving_atom": 86}, {"atoms": "Si6–O8", "group": "OH", "length_ang": 1.646, "bond_order": 0.76, "charge": -0.9, "hydrogen_bonds_accepted": 0, "angle_from_the_leaving_atom": 90}, {"atoms": "Si6–F9", "group": "F", "length_ang": 1.697, "bond_order": 0.51, "charge": -0.61, "hydrogen_bonds_accepted": 1, "angle_from_the_leaving_atom": 178}, {"atoms": "Si6–O14", "group": "O(P)", "length_ang": 1.678, "bond_order": 0.61, "charge": -0.98, "hydrogen_bonds_accepted": 0, "angle_from_the_leaving_atom": 88}], "other_changing_bonds": [{"atoms": "O5–H27", "length_ang": 1.195, "bond_order": 0.42}, {"atoms": "O16–H27", "length_ang": 1.228, "bond_order": 0.4}]}, {"point": "the products' complex", "molecules": "SiH₄PO₆F + SiH₄O₄ + 2 H₂O", "free_energy_at_25_C_kJ_per_mol": {"ωB97M-V": 24.7, "PBE0-D3(BJ)": 14.9, "r²SCAN-D4": 15.0, "LC-ωPBE-D3(BJ)": 24.7, "ωB97M-V in C-PCM": 23.8}, "energy_without_thermal_terms_by_ωB97M-V_kJ_per_mol": -57.8, "centre": "Si6", "centre's_charge": 2.02, "centre's_neighbours": [{"atoms": "Si6–O5", "group": "OH(Si), which leaves", "length_ang": 3.383, "bond_order": 0, "charge": -0.9, "hydrogen_bonds_accepted": 1}, {"atoms": "Si6–O7", "group": "OH", "length_ang": 1.61, "bond_order": 0.8, "charge": -0.92, "hydrogen_bonds_accepted": 1}, {"atoms": "Si6–O8", "group": "OH", "length_ang": 1.61, "bond_order": 0.81, "charge": -0.92, "hydrogen_bonds_accepted": 0}, {"atoms": "Si6–F9", "group": "F", "length_ang": 1.598, "bond_order": 0.64, "charge": -0.58, "hydrogen_bonds_accepted": 0}, {"atoms": "Si6–O14", "group": "O(P)", "length_ang": 1.646, "bond_order": 0.66, "charge": -0.97, "hydrogen_bonds_accepted": 0}]}], "barrier": {"at_25_C_kJ_per_mol": {"ωB97M-V": 53.2, "PBE0-D3(BJ)": 56.3, "r²SCAN-D4": 50.3, "LC-ωPBE-D3(BJ)": 50.3, "ωB97M-V in C-PCM": 56.1}, "range_over_the_methods_kJ_per_mol": 6.0, "that_range_as_percent_of_ωB97M-V's_barrier": 11, "by_ωB97M-V_it_runs": "from the separate reactants to saddle 2", "its_parts_by_ωB97M-V_kJ_per_mol": {"energy_in_a_vacuum": -86.2, "the_continuum": 59.9, "zero_point_energy": 10.3, "thermal_enthalpy": -9.0, "minus_T_times_entropy": 78.2}, "the_same_rise_by_the_structures'_B3LYP-D4_kJ_per_mol": 43.4}, "rates": [{"celsius": 25, "barrier_by_ωB97M-V_kJ_per_mol": 53.2, "log10_of_the_rate_per_second_with_1_mol_per_L_of_etchant": {"ωB97M-V": 3.5, "PBE0-D3(BJ)": 2.9, "r²SCAN-D4": 4.0, "LC-ωPBE-D3(BJ)": 4.0, "ωB97M-V in C-PCM": 3.0}, "log10_of_the_dilute_rate_constant_from_the_separate_reactants_by_ωB97M-V_L_per_mol_s": 3.5}, {"celsius": 80, "barrier_by_ωB97M-V_kJ_per_mol": 66.9, "log10_of_the_rate_per_second_with_1_mol_per_L_of_etchant": {"ωB97M-V": 3.0, "PBE0-D3(BJ)": 3.7, "r²SCAN-D4": 4.6, "LC-ωPBE-D3(BJ)": 3.4, "ωB97M-V in C-PCM": 3.1}}, {"celsius": 160, "barrier_by_ωB97M-V_kJ_per_mol": 86.6, "log10_of_the_rate_per_second_with_1_mol_per_L_of_etchant": {"ωB97M-V": 2.5, "PBE0-D3(BJ)": 3.1, "r²SCAN-D4": 3.9, "LC-ωPBE-D3(BJ)": 2.9, "ωB97M-V in C-PCM": 2.6}}], "net_reaction": {"about": "That bond's reaction with the neutral reagent, between separate molecules in the continuum with no explicit water, each at 1 mol/L but for water, which is pure. Against eight measured equilibria, ωB97M-V's net reactions are 28 kJ/mol (109%) too favourable for the four in which HF replaces a borate's OH, and 6 (47%) off on average for the rest.", "smiles": "O=P(O)(O)O + O[Si](O)(O)O[Si](O)(O)F >> O=P(O)(O)O[Si](O)(O)F + O[Si](O)(O)O", "free_energy_at_25_C_kJ_per_mol": {"ωB97M-V": 15.3, "PBE0-D3(BJ)": 15.3, "r²SCAN-D4": 15.9, "LC-ωPBE-D3(BJ)": 15.0, "CCSD(T)": 15.6, "ωB97M-V in C-PCM": 17.3}, "energy_without_thermal_terms_by_ωB97M-V_kJ_per_mol": 14.6}, "other_saddles_or_held_points": {"about": "These are the structures' own B3LYP-D4 energies, with no thermal terms, above the reactants' complex. None is on the paths above.", "list": [{"between": ["the reactants' complex", "an adduct"], "is_a_saddle": true, "energy_kJ_per_mol": 59.6, "changing_bonds_ang": ["Si–O 1.94", "O–H 1.21", "O–H 1.21"]}, {"between": ["the products' complex", "an adduct"], "is_a_saddle": true, "energy_kJ_per_mol": 59.7, "changing_bonds_ang": ["O–Si 2.11"]}, {"between": ["intermediate 1", "an adduct"], "is_a_saddle": true, "energy_kJ_per_mol": 78.4, "changing_bonds_ang": ["O–H 1.37", "O–H 1.09"]}, {"between": ["the products' complex", "an adduct"], "is_a_saddle": true, "energy_kJ_per_mol": 84.1, "changing_bonds_ang": ["O–Si 1.85", "O–H 1.33", "O–H 1.85", "O–H 1.11"]}]}, "starts_in_the_search": 11008, "series": ["Si–OSi(OH)₃, with OH or F on the centre, in which what changes is the number of F groups on the centre", "M(OH)₂F–OM(OH)₃, in which what changes is the element M", "Si(OH)₂F–OSi(OH)₃ with each etchant"], "structures_ang": {"the separate cluster": ["O -1.373 -2.008 1.056", "Si -1.193 -0.834 -0.059", "O -0.459 -1.336 -1.431", "O -2.723 -0.322 -0.278", "O -0.245 0.373 0.488", "Si 1.176 1.127 0.499", "O 1.483 1.993 -0.837", "O 2.341 0.025 0.709", "F 1.125 2.130 1.755", "H -0.593 -2.498 1.358", "H -0.848 -2.066 -1.935", "H -2.898 0.391 -0.910", "H 0.929 2.752 -1.075", "H 3.277 0.275 0.660"], "the reactants' complex": ["O -0.119 0.001 3.889", "Si 0.308 0.119 2.326", "O 0.003 -1.247 1.457", "O 1.896 0.434 2.193", "O -0.618 1.322 1.720", "Si -1.079 2.023 0.332", "O 0.150 2.633 -0.521", "O -1.967 0.991 -0.557", "F -1.993 3.279 0.725", "O 1.431 -0.289 -2.807", "P 2.057 -0.487 -1.405", "O 3.515 -0.937 -1.820", "O 1.395 -1.736 -0.721", "O 2.029 0.713 -0.513", "O -2.561 -1.366 0.599", "O -1.037 0.208 -3.024", "H 0.300 -0.666 4.453", "H -0.941 -1.418 1.199", "H 2.190 0.559 1.258", "H 0.917 2.013 -0.639", "H -2.292 0.147 -0.142", "H 0.410 -0.094 -2.865", "H 4.127 -1.084 -1.077", "H 0.870 -1.560 0.122", "H -3.258 -1.379 1.274", "H -2.788 -2.076 -0.024", "H -1.529 -0.589 -3.278", "H -1.416 0.488 -2.156"], "saddle 1": ["O 0.069 2.413 -0.035", "Si -0.714 1.868 1.266", "O -1.191 3.099 2.231", "O -2.029 1.012 0.723", "O 0.205 0.968 2.253", "Si 1.185 -0.328 2.381", "O 2.685 -0.264 1.725", "O 0.441 -1.791 2.639", "F 1.678 -0.081 3.934", "O -1.604 -1.047 -0.864", "P -0.263 -1.711 -0.392", "O -0.584 -2.931 0.540", "O 0.338 -2.369 -1.665", "O 0.618 -0.723 0.310", "O -0.435 1.594 -2.501", "O 0.772 -0.703 -3.599", "H -0.099 2.051 -0.952", "H -1.717 3.813 1.840", "H -2.722 0.783 1.362", "H 2.710 -0.406 0.768", "H 0.438 -2.109 3.555", "H -1.864 -0.256 -0.300", "H -0.270 -2.713 1.469", "H 1.719 -0.601 -3.793", "H 0.017 0.807 -2.878", "H -0.250 2.314 -3.123", "H 0.506 -1.745 -2.451", "H 0.362 -0.946 -4.445"], "intermediate 1": ["O -1.275 1.017 1.640", "Si -1.635 -0.588 1.554", "O -3.022 -0.967 2.321", "O -0.446 -1.381 2.370", "O -1.725 -0.974 -0.009", "Si -0.778 -0.907 -1.378", "O 0.142 -2.236 -1.821", "O -0.728 0.592 -2.149", "F -2.062 -1.421 -2.363", "O 2.064 -0.886 1.563", "P 2.072 -0.621 0.002", "O 2.478 -1.983 -0.700", "O 3.061 0.451 -0.295", "O 0.623 -0.326 -0.405", "O -0.429 2.507 -0.416", "O 2.031 2.924 -0.185", "H -1.266 1.456 2.505", "H -0.540 1.827 -1.165", "H -0.591 -2.303 2.635", "H -0.278 -2.866 -2.425", "H -1.419 0.722 -2.817", "H 1.176 -1.158 1.923", "H -0.732 2.032 0.412", "H 1.696 -2.337 -1.214", "H 0.607 2.698 -0.321", "H 2.373 3.444 -0.929", "H 2.475 2.033 -0.244", "H -3.873 -0.750 1.911"], "saddle 2": ["O 0.793 -3.196 1.161", "Si 0.245 -2.452 -0.179", "O 0.562 -3.397 -1.464", "O -1.375 -2.171 -0.187", "O 0.909 -0.955 -0.377", "Si 1.026 0.485 0.870", "O 0.354 -0.557 1.967", "O 2.639 0.612 0.569", "F 1.079 1.776 1.969", "O -2.003 2.757 -0.535", "P -1.367 1.372 -0.863", "O -2.292 0.330 -0.128", "O -1.228 1.131 -2.325", "O 0.016 1.364 -0.141", "O -1.099 3.606 1.736", "O 1.032 -0.226 -2.680", "H 0.794 -2.617 1.945", "H 1.438 -3.797 -1.567", "H -2.008 -2.896 -0.068", "H 0.196 -0.191 2.850", "H 3.009 -0.055 -0.027", "H -1.721 3.131 0.375", "H -2.019 -0.630 -0.191", "H 1.797 0.350 -2.851", "H -0.332 3.021 1.901", "H -1.698 3.458 2.485", "H 1.041 -0.606 -1.512", "H 0.212 0.350 -2.730"], "the products' complex": ["O 2.713 1.037 2.685", "Si 1.528 0.933 1.565", "O 0.880 2.420 1.374", "O 2.287 0.331 0.258", "O 0.286 -0.053 2.010", "Si -2.172 0.794 -0.153", "O -1.226 2.067 -0.426", "O -2.277 0.445 1.416", "F -3.668 1.062 -0.647", "O -1.020 -1.640 -3.175", "P -0.511 -1.293 -1.730", "O -0.409 -2.660 -0.999", "O 0.740 -0.502 -1.816", "O -1.682 -0.506 -1.036", "O 0.459 -2.703 1.445", "O 0.312 2.142 -2.516", "H 2.517 1.461 3.533", "H 0.093 2.473 0.789", "H 1.738 0.012 -0.499", "H -0.672 2.160 -1.272", "H -1.396 0.260 1.836", "H -1.845 -2.155 -3.233", "H -0.070 -2.671 -0.040", "H 0.648 1.225 -2.402", "H -0.077 -3.269 2.025", "H 1.362 -3.061 1.496", "H 0.386 -1.028 1.871", "H 1.076 2.719 -2.359"]}, "run_times": ["search by a learned potential (OrbMol-v2) plus a model of solvation (28 atoms): 652 s on 32 vCPUs (Intel Xeon).", "convergence of saddles, with the descents to their ends, by B3LYP-D4 in C-PCM water, in PySCF, 7 runs (28 atoms): 571 to 3,932 s each on 16 vCPUs (AMD EPYC, Intel Xeon).", "relaxation of the lowest candidates by B3LYP-D4 in C-PCM water, in PySCF, 4 runs (28 atoms): 57 to 573 s each on 16 vCPUs (AMD EPYC, Intel Xeon).", "vibrations by B3LYP-D4 in C-PCM water, in PySCF, 5 runs (28 atoms): 591 to 1,217 s each on 32 vCPUs (AMD EPYC, Intel Xeon).", "def2-TZVPD single points in PySCF, in four functionals in SMD water, and in ωB97M-V also in C-PCM and a vacuum, 10 runs (28 atoms): 830 to 1,182 s each on 8 vCPUs (AMD EPYC, Intel Xeon).", "search by a learned potential (OrbMol-v2) plus a model of solvation, 3 runs (13 to 14 atoms): 104 to 445 s each on 16 vCPUs (AMD EPYC, Intel Xeon).", "relaxation of the lowest candidates by B3LYP-D4 in C-PCM water, in PySCF (14 atoms): 283 s on 8 vCPUs (AMD EPYC).", "vibrations by B3LYP-D4 in C-PCM water, in PySCF, 3 runs (13 to 14 atoms): 88 to 184 s each on 16 vCPUs (AMD EPYC, Intel Xeon).", "relaxation of the lowest candidates by B3LYP-D4 in C-PCM water, in PySCF, 4 runs (8 to 14 atoms): 57 to 359 s each on 4 vCPUs (AMD EPYC).", "search by a learned potential (OrbMol-v2) plus a model of solvation, 2 runs (8 to 9 atoms): 161 to 208 s each on 4 vCPUs (AMD EPYC).", "vibrations by B3LYP-D4 in C-PCM water, in PySCF, 2 runs (8 to 9 atoms): 62 to 79 s each on 4 vCPUs (AMD EPYC).", "def2-TZVPD single points in PySCF, in four functionals in SMD water, and in ωB97M-V also in C-PCM and a vacuum, 5 runs (8 to 14 atoms): 118 to 300 s each on 4 vCPUs (AMD EPYC, Intel Xeon)."]}